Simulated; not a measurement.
{"formula": "CaAlTaO5", "space_group": "P2_1/c", "property": "relaxed structure and formation energy", "method": {"name": "r²SCAN", "program": "dft", "known_error": "On oxides and halides in our tests, it missed measured formation enthalpies by 0.07 eV per atom and volumes by 1% on average. Its competing phases and elements may have used any of our builds. Put on one zero, their energies agreed within 0.13 meV per atom in nine of ten, but about one magnetic run in fifty ended in another state."}, "notes": ["A learned potential took the relaxation's first steps, and DFT finished it. No distortion of lower symmetry was looked for, except any that an order of spins or orbitals brings, so the crystal may be unstable against one.", "The values with spin–orbit coupling rest on a further run, with no atom moved. All the others leave it out.", "The hull is built from a list of measured and predicted phases of these elements, in the same method. Most of those were relaxed by a learned potential and then loosely by DFT, which in a few left the potential's cell as it was.", "In our tests the cohesive energies of 22 transition metals missed by 0.4 eV per atom on average, and a compound carries its elements' errors in proportion.", "A label such as Ta1 counts that element's sites, in the structure's order.", "The formation energy is relative to fcc Ca, fcc Al, bcc Ta and O₂ molecules.", "In a wide-gap oxide of Ti, V, Nb, Ta, Mo or W, the gap in r²SCAN is typically 0 to 15% below the measured edge of absorption, by our tests."], "caution": "Some of these results are doubtful; see the notes after them.", "structure": {"cell": {"a": 6.72, "b": 8.938, "c": 7.65, "beta": 118.71}, "sites": [["Ca", "4e", 0.2484, 0.1675, 0.7486], ["Al", "4e", 0.2503, 0.6835, 0.25], ["Ta", "2a", 0, 0, 0], ["Ta", "2d", 0.5, 0, 0.5], ["O", "4e", 0.0092, 0.7039, 0.6127], ["O", "4e", 0.2209, 0.558, 0.4121], ["O", "4e", 0.2503, 0.0744, 0.2498], ["O", "4e", 0.2781, 0.5582, 0.0867], ["O", "4e", 0.4911, 0.7038, 0.8871]], "relaxed_in": "r²SCAN", "before_relaxation": {"source": "a calculated one from the Materials Project", "space_group": "P2_1/c", "cell": {"a": 6.653, "b": 8.944, "c": 7.648, "beta": 118.73}, "sites": [["Ca", "4e", 0.2161, 0.1649, 0.7204], ["Al", "4e", 0.2572, 0.6845, 0.2504], ["Ta", "2a", 0, 0, 0], ["Ta", "2d", 0.5, 0, 0.5], ["O", "4e", 0.0131, 0.703, 0.6143], ["O", "4e", 0.2159, 0.5582, 0.4046], ["O", "4e", 0.2555, 0.076, 0.2471], ["O", "4e", 0.2652, 0.5633, 0.0731], ["O", "4e", 0.4958, 0.7, 0.8827]]}}, "values": {"formation_energy_eV_per_atom": -3.318, "energy_above_hull_meV_per_atom": 7, "cohesive_energy_eV_per_atom": 6.8, "band_gap_eV": 4.49, "density_g_per_cm3": 5.41, "volume_Å3_per_atom": 12.59, "magnetic_order": "none", "formation_energy_with_spin_orbit_eV_per_atom": -3.317, "band_gap_with_spin_orbit_eV": 4.43, "dimensions_of_bonding": 3, "is_polar": false, "nearest_neighbours_Å": {"Al–O": 1.75, "Ta–O": 1.96, "Ca–O": 2.31}, "neighbours": {"Ca": "7 O at 2.31 to 2.73 Å", "Al": "4 O (2 at 1.75 and 2 at 1.76 Å) [AlO₄ tetrahedron, angles 101 to 114°]", "Ta1 and Ta2": "6 O at 1.96 to 2.00 Å [TaO₆ octahedron, angles 87 to 93°]", "O1 and O5": "1 Al at 1.76 Å, 1 Ta at 2.00 Å (Al–O–Ta 127°) and 2 Ca at 2.45 to 2.73 Å", "O2 and O4": "1 Al at 1.75 Å, 1 Ta at 1.97 Å (Al–O–Ta 140°) and 1 Ca at 2.43 Å", "O3": "2 Ta at 1.96 Å (140° apart) and 1 Ca at 2.31 Å"}, "shortest_distances_of_other_pairs_Å": {"Ca–Al": 3.14, "Al–Ta": 3.38, "Ca–Ta": 3.44, "Ta–Ta": 3.68}, "lowest_mixture_of_other_formulas": [{"formula": "Ca2AlTaO6", "space_group": "P2_1/c", "share_of_atoms": 0.417, "formation_energy_eV_per_atom": -3.365, "structure_is_from": "OQMD"}, {"formula": "CaTa2O6", "space_group": "Pnma", "share_of_atoms": 0.375, "formation_energy_eV_per_atom": -3.29, "structure_is_from": "the Materials Project"}, {"formula": "Al2O3", "space_group": "R-3c", "share_of_atoms": 0.208, "formation_energy_eV_per_atom": -3.308, "structure_is_from": "the Materials Project"}], "energy_above_that_mixture_meV_per_atom": 7}, "measured": ["Measured: volume 12.47 Å³/atom (170 K, diffraction)."], "notes_on_the_results": {"notes": ["The crystal's structure is within 0.1 Å of space group C2/c.", "Through its 7 O, Ca shares edges with 2 Ca, 1 Al and 4 Ta, and corners with 4 Al. Through its 4 O, Al shares an edge with 1 Ca, and corners with 4 Ca and 4 Ta. Through its 6 O, each Ta shares edges with 4 Ca, and corners with 4 Al and 2 Ta (Ta–O–Ta 140°).", "The relaxed crystal is itself among the listed phases, one from the Materials Project, and the Materials Project or the COD lists a sample in that entry's space group, which needn't be the relaxed crystal's.", "No moments survive from a start with parallel spins.", "Whether the band gap is direct is left open, since the calculated cell is nearly 2 copies of a smaller one, whose bands it folds together."]}, "run_times": {"relaxation_and_ground_state": ["The learned potential PET-MAD, first guess at the structure, which DFT may not use (32 atoms): 14 s on 4 vCPUs (AMD EPYC).", "r²SCAN single point (32 atoms, 24 k-points, spin-polarised): 9 s on 16 vCPUs (AMD EPYC).", "r²SCAN single point (32 atoms, 20 k-points): 12 s on 4 vCPUs (Intel Xeon).", "r²SCAN relaxation, 3 runs (32 atoms): from 11 s (24 k-points, 3 steps) to 16 s (120 k-points, 2 steps) on 16 vCPUs (AMD EPYC), summing to 41 s.", "r²SCAN single point with band energies, 3 runs (32 atoms, 24 k-points): from 9 s (bands at 17 k-points) to 19 s (bands at 71 k-points) on 16 vCPUs (AMD EPYC), summing to 38 s.", "r²SCAN+SOC single point with band energies (32 atoms, 20 k-points, bands at 14 k-points): 19 s on 16 vCPUs (AMD EPYC).", "Together these used 30 vCPU-minutes."]}}